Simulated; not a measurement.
{"formula": "CrS", "space_group": "Cmcm", "property": "relaxed structure and ground state", "method": {"name": "AM05", "program": "VASP 6.6.1", "in_general": "The crystal is relaxed with density functional theory in VASP, a plane-wave PAW code, using AM05, a GGA functional, with spin. DFT starts from a learned potential's guess (PET-MAD or PET-OMat) where that lies near the starting structure, and from the starting structure too where the guess goes far. A few collinear magnetic orders are tried wherever a moment survives, and the relaxation keeps the starting symmetry unless such an order lowers it. All this is at 0 K, for perfectly ordered crystals, without zero-point energy, spin–orbit coupling, a Hubbard U or long-range dispersion forces. VASP gives the energies, forces and stresses, and our own optimiser moves the atoms and the cell, with the stress corrected for the finite cutoff.", "caveats": ["The ground state's runs didn't search the filling of the open d or f shell, so a state of lower energy, perhaps with a gap, may have been missed."]}, "values": {"volume_Å3_per_atom": 12.74, "density_g_per_cm3": 5.48, "band_gap_eV": 0.0, "magnetic_order": "antiferromagnetic", "net_spin_moment_μB_per_formula_unit": 0.0, "largest_atomic_spin_moment_μB": 1.73}, "structure": {"cell": {"a": 3.274, "b": 5.383, "c": 5.783}, "sites": [["Cr", "4a", 0, 0, 0], ["S", "4c", 0, 0.341, 0.25]], "relaxed_in": "AM05", "starting_structure": "a measured one from the Crystallography Open Database", "before_relaxation": {"space_group": "C2/c", "cell": {"a": 3.826, "b": 5.913, "c": 6.089, "beta": 101.6}, "sites": [["Cr", "4a", 0, 0, 0], ["S", "4e", 0, 0.32, 0.25]]}}, "measured": ["The calculation began from the structure of COD 9007443 (Jellinek, Acta Crystallographica, 1957, doi:10.1107/S0365110X57002200)."], "notes_on_the_results": {"notes": ["Relaxed CrS: space group Cmcm, 4 atoms in the primitive cell, 12.74 Å³ per atom, 5.48 g/cm³", "The crystal began in space group C2/c with 4 atoms in the primitive cell, and ended within 0.03 Å of this higher symmetry.", "Neighbours: Cr has 6 S (2 at 2.34 and 4 at 2.35 Å) and 2 Cr at 2.89 Å [CrS₆ octahedron, angles 85 to 95°]. S has 6 Cr (2 at 2.34 and 4 at 2.35 Å).", "DFT ends in this structure both from the starting structure and from a learned potential's guess.", "Elemental S couldn't be calculated in AM05, so there is no formation energy.", "Magnetism: antiferromagnetic, with no net moment. Spins are opposed in all of the Cr–Cr pairs at 2.89 Å and in all at 3.15 Å. The spins form alternating (011) layers, 2.0 Å apart. The moments within atomic spheres, whose radii are about 0.4 of each atom's shortest bond and so grow with it, are Cr ±1.73 μB.", "This is the lowest state found from 26 collinear starts. On one structure close to the final one, rougher runs with fewer k-points give the states these energies in meV per Cr, by the share of Cr–Cr pairs that are opposed: this order (all at 2.89 Å, all at 3.15 Å, none at 4.28 Å and all at 4.37 Å), −130; all at 2.89 Å, none at 3.15 Å, all at 4.28 Å and all at 4.37 Å, −93; all at 2.89 Å, half at 3.15 Å, half at 4.28 Å and none at 4.37 Å, −87; none at 2.89 Å, all at 3.15 Å, all at 4.28 Å and none at 4.37 Å, −85; parallel (0.9 μB on Cr), 0. With each relaxed and with the full k-points, this state lies 96 meV per Cr below parallel spins. The list leaves out further states, from −37 up.", "Band gap (AM05): none, so it is a metal. The density of states at the Fermi level, averaged over about 0.1 eV, is 0.43 per eV per atom."]}, "run_times": {"this_calculation": ["VASP, AM05 single point, 33 runs: from 15 s (4 atoms, 432 k-points, light settings) to 4.3 min (8 atoms, 1,000 k-points, spin-polarised) on 16 vCPUs, summing to 30 min.", "VASP, AM05 single point, 3 runs (16 atoms, spin-polarised, light settings): from 2.0 min (120 k-points) to 3.1 min (192 k-points) on 32 vCPUs (AMD EPYC), summing to 7.1 min.", "The learned potential PET-OMat, finite-difference Hessian to precondition DFT's relaxation, 14 runs: from 5 s (4 atoms) to 7 s (8 atoms) on 4 vCPUs (AMD EPYC), summing to 81 s.", "VASP, AM05 relaxation, 14 runs: from 77 s (4 atoms, 432 k-points, 4 steps) to 11 min (8 atoms, 144 k-points, spin-polarised, 14 steps) on 16 vCPUs, summing to 55 min.", "VASP, AM05 single point with band energies (8 atoms, 1,000 k-points, bands at 204 k-points, spin-polarised): 7.2 min on 16 vCPUs (AMD EPYC).", "Together these used 29 vCPU-hours."]}}